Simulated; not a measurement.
{"formula": "Rb2SnIBr5", "space_group": "I4mm", "property": "refractive index and optical absorption", "method": {"name": "r²SCAN+rVV10 by independent particles, moved to HSE06's gap, without excitons, local fields, phonons or spin–orbit coupling", "program": "dft", "known_error": "In our tests on 54 crystals with direct gaps over 1.2 eV, it missed the refractive index measured below the gap by 3% on average, while Abbe numbers were about a quarter too high, and absorption near the edge was often only half the measured."}, "notes": ["If p, d or f levels of I form a band edge, spin–orbit coupling mixes them, which can brighten a weak or forbidden transition, though not one that parity forbids, and can shrink the spread between polarisations.", "The onsets share the error of HSE06's gap. In our tests on 31 oxides and halides of Zn, Cd, Ga, In, Ge, Sn or Sb, HSE06's gap was nearly always narrower than the measured one, by 0.55 eV on average.", "The remaining notes are on the crystal's structure and ground state.", "The gap of a halide in r²SCAN+rVV10 is typically 25 to 35% too narrow, by our tests.", "With spin–orbit coupling a gap in r²SCAN+rVV10 is usually too narrow, so it needn't be nearer the real one than the gap without."], "caution": "Some of these results are doubtful; see the notes after them.", "values": {"refractive_index_at_long_wavelengths": 1.93, "electronic_permittivity": 3.74, "refractive_index_at_589_nm": 2.08, "refractive_index_at_589_nm_by_polarisation": {"across c": 2.0, "along c": 2.23}, "birefringence_at_long_wavelengths": 0.06, "birefringence_at_589_nm": 0.223, "abbe_number": null, "onset_of_direct_absorption_at_1_per_μm_eV": 2.12, "onset_above_band_gap_eV": 0.39, "onset_of_direct_absorption_at_10_per_μm_eV": 3.6, "direct_absorption_at_589_nm_per_μm": 0.86, "efficiency_of_an_ideal_solar_cell_0.5_μm_thick_by_direct_absorption_percent": 17.5}, "structure": {"cell": {"a": 7.591, "c": 10.867}, "sites": [["Rb", "4b", 0, 0.5, 0], ["Sn", "2a", 0, 0, 0.2489], ["I", "2a", 0, 0, 0.5088], ["Br", "2a", 0, 0, 0.0078], ["Br", "8c", 0.2442, 0.2442, 0.2501]], "relaxed_in": "r²SCAN+rVV10", "starting_structure": "a calculated one from the Alexandria database"}, "ground_state": {"method": "r²SCAN+rVV10", "program": "dft", "energy_above_hull_meV_per_atom": 10, "magnetic_order": "none"}, "notes_on_the_results": {"notes": ["Every transition is moved up by 0.61 eV, which makes the least direct gap 1.73 eV, as in HSE06. That is also its band gap.", "The transition across r²SCAN+rVV10's least direct gap, at Γ, is weak: its Kane energy 2|p|²/m is 0.15 eV, as a mean over polarisations (0.23 across c and 0.00 along c). That is summed over the 2 transitions within about 0.03 eV of the lowest. The first transition at that point whose mean Kane energy is 1 eV or more lies 0.80 eV higher.", "Direct absorption that is under 1 per μm, but can still matter in a thick piece, begins at the least direct gap of 1.73 eV.", "Some polarisation reaches 1 per μm at 2.08 eV, and at 2.52 eV all of them do, a spread of 0.44 eV. By axis, it is first reached at 2.52 eV across c and 2.08 eV along c.", "Up to 9 eV, the mean ε₂, smoothed by 0.1 eV, has peaks of 1.1 at 3.1 eV and 4.2 at 6.3 eV.", "Light of 589 nm lies above the direct gap, so the index there is the real part of a complex one, which we haven't tested and which can change fast with the wavelength. The mean index rises by 0.0944 from 656 to 486 nm, for an Abbe number of 11.4, which doesn't count, since the crystal absorbs at or near those wavelengths.", "Sunlight (AM1.5G) offers 21.7 mA/cm² above the band gap of 1.73 eV, of which a film 500 nm thick on a mirror, with no reflection at its front, absorbs 13.4. With only the radiative loss of a perfect absorber with that gap, a film's efficiency would be 17.5%.", "Spin–orbit coupling, which is left out, narrows the least direct gap by 0.21 eV, and may move the onsets by as much. The absorption at 589 nm could then be much stronger."]}, "run_times": {"this_property": ["HSE06 single point with band energies (9 atoms, 75 k-points, bands at 4 k-points): 46 s on 16 vCPUs (Intel Xeon).", "r²SCAN+rVV10 single point with independent-particle optics (9 atoms, 75 k-points, 96 bands, k·p interpolation between the k-points): 59 s on 4 vCPUs (Intel Xeon).", "r²SCAN+rVV10 single point with independent-particle optics (9 atoms, 75 k-points, 1 k-point for the optics, 16 empty bands): 36 s on 4 vCPUs (Intel Xeon).", "Together these used 19 vCPU-minutes."]}}